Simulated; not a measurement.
{"formula": "BaMo2O3(PO4)(P2O7)", "space_group": "Cc", "property": "band gap", "method": {"name": "HSE06, without phonons or spin–orbit coupling", "program": "dft", "known_error": "In our one test on a magnet of a 4d or 5d metal HSE06's gap was about 2 eV wider than the measured one, and in 44 magnetic insulators of 3d metals it missed by 0.7 eV on average."}, "notes": ["Those differ slightly, which adds to the error of any difference between the runs, and can by itself fail a check.", "The least direct gap is taken within one spin.", "An atomic sphere holds only a third to three quarters of a 4d or 5d ion's spin.", "Coordinates of k are in the reciprocal axes of the conventional cell.", "The remaining notes are on the crystal's structure and ground state.", "The gap in r²SCAN+U may be too narrow, but a U on Mo or W can also open a gap in a crystal that is really a metal.", "r²SCAN+U can choose the wrong magnetic order, or give one to a crystal that really has none.", "A U can give moments to a compound with one d electron that really has none, as it does the metal SrVO₃, and VO₂, whose ions really pair."], "caution": "Some of these results are doubtful; see the notes after them.", "values": {"band_gap_eV": 1.75, "gap_type": "between opposite spins", "valence_top_at": "zone-boundary point k = (1, 0, 0)", "conduction_bottom_at": "Γ", "least_direct_gap_eV": 2.03, "least_direct_gap_at": "zone-boundary point k = (1, 0, 0)", "sizes_of_the_largest_moments_within_atomic_spheres_μB": {"Mo": 0.38}}, "structure": {"cell": {"a": 13.123, "b": 9.698, "c": 8.673, "beta": 99.54}, "sites": [["Ba", "4a", -0.0013, 0.0434, -0.0025], ["Mo", "4a", 0.1529, 0.3326, 0.3436], ["Mo", "4a", 0.348, 0.1506, 0.1687], ["P", "4a", 0.0087, 0.4313, 0.0031], ["P", "4a", 0.2207, 0.1146, 0.8079], ["P", "4a", 0.2842, 0.3926, 0.6966], ["O", "4a", 0.0552, 0.3327, 0.1376], ["O", "4a", 0.0812, 0.2284, 0.439], ["O", "4a", 0.0913, 0.4945, 0.9192], ["O", "4a", 0.1135, 0.0629, 0.7481], ["O", "4a", 0.2225, 0.2758, 0.7703], ["O", "4a", 0.2284, 0.4773, 0.2275], ["O", "4a", 0.2327, 0.2062, 0.2717], ["O", "4a", 0.2352, 0.1093, 0.9882], ["O", "4a", 0.2699, 0.3644, 0.5184], ["O", "4a", 0.3095, 0.0498, 0.7436], ["O", "4a", 0.3829, 0.3087, 0.1152], ["O", "4a", 0.3976, 0.394, 0.7585], ["O", "4a", 0.4402, 0.1632, 0.3872], ["O", "4a", 0.4511, 0.046, 0.0705]], "relaxed_in": "r²SCAN+U (U = 2.7 eV on Mo)", "starting_structure": "a calculated one from the Materials Project"}, "ground_state": {"method": "r²SCAN+U", "program": "dft", "energy_above_hull_meV_per_atom": 0, "band_gap_eV": 1.58, "magnetic_order": "ferromagnetic", "kind_of_order_is_decided_in_this_method": false}, "notes_on_the_results": {"notes": ["The valence top is in the majority spin, and the conduction bottom in the other.", "HSE06 can hold up moments and open a false gap in a compound of a 4d or 5d metal that is really a metal, as many ruthenates and molybdates are.", "The remaining notes are on the crystal's structure and ground state.", "The magnetic order is undecided, since the lowest states are too close to rank with confidence.", "The gap depends on the order: in r²SCAN+U and on the same k-points, another state, with opposed spins and no net moment, has a gap that is 0.20 eV wider."]}, "run_times": {"this_property": ["HSE06 single point with band energies (40 atoms, 18 k-points, bands at 2 k-points, spin-polarised): 2.5 min on 16 vCPUs (AMD EPYC).", "PBEsol+U single point, 2 runs (40 atoms, 9 k-points, spin-polarised): 28 to 43 s each on 4 vCPUs (AMD EPYC).", "PBEsol+U search for the lowest filling of the orbitals (40 atoms, 9 k-points, spin-polarised, light settings): 2.4 min on 4 vCPUs (AMD EPYC).", "HSE06 single point with band energies (40 atoms, 18 k-points, bands at 2 k-points, spin-polarised): 6.1 min on 32 vCPUs (AMD EPYC).", "Together these used 4.1 vCPU-hours."]}}